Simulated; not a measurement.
{"formula": "HoIrSn", "space_group": "P-62m", "property": "electron–phonon coupling and superconductivity", "method": {"name": "Harmonic phonons and their coupling to the electrons by linear response in r²SCAN, without spin–orbit coupling, and then the isotropic Eliashberg equations, with an assumed μ* of 0.13, the conventional value (arXiv:cond-mat/9604124), which we take at the phonons' root mean square energy", "program": "our DFT code", "known_error": "In our tests on 39 superconductors it gave 0.3 to 5.5 times the measured transition temperature, and typically 1.3 times, on 20 its λ was typically 1.5 times the value inferred from experiment, and a few metals that hardly superconduct, or don't, got transitions of up to 12 K, but no crystal in those tests has 4f moments."}, "notes": ["The mesh of phonons stands for a supercell 12 Å wide. The electrons' smearing of 0.4 eV, with which the phonons were calculated, can hide a weak charge-density wave. For the sums over the Fermi surface, the phonons and their coupling were interpolated onto a much denser mesh.", "Our own script gets the gap at 0 K, which is Δ and not 2Δ, from the isotropic transition by Mitrović's fit, the coherence length from that gap, and the penetration depth from λ and the plasma energy, as means over directions for a crystal without defects.", "The remaining notes are on the crystal's structure and ground state.", "Ho is calculated as trivalent, with its 4f electrons held in the core, so their moment and levels are left out. Its PAW file is pslibrary's, regenerated with an added f projector that was set by agreement with VASP.", "The ground state's values with spin–orbit coupling are our DFT code's without it, plus the changes that VASP finds in r²SCAN, since our DFT code can't add it with our PAW files that hold 4f electrons in the core."], "caution": "Some of these results are doubtful; see the notes after them.", "values": {"electron_phonon_coupling_lambda": 0.72, "lambda_by_the_element_that_moves": {"Ho": 0.25, "Ir": 0.28, "Sn": 0.19}, "three_lowest_branches_share_of_lambda_percent": 33, "most_strongly_coupled_share_of_the_zone_that_gives_half_of_lambda_percent": 31, "superconducting_temperature_without_4f_moments_K": 2.9, "superconducting_temperature_at_other_mu_star_without_4f_moments_K": {"0.10": 4.0, "0.16": 2.1}, "superconducting_temperature_anisotropic_without_4f_moments_K": 3.7, "superconducting_temperature_by_mcmillans_formula_without_4f_moments_K": 3.2, "superconducting_temperature_by_allen_and_dynes_formula_without_4f_moments_K": 3.4, "superconducting_gap_without_4f_moments_meV": 0.46, "gap_spread_without_4f_moments_percent": 71, "london_penetration_depth_without_4f_moments_nm": 74, "coherence_length_without_4f_moments_nm": 97, "sommerfeld_coefficient_with_phonon_enhancement_mJ_per_K2_per_mol_of_formula_units": 8.9, "states_of_both_spins_at_fermi_level_per_eV_per_atom": 0.73, "plasma_energy_eV": 3.5, "root_mean_square_fermi_speed_1e6_m_per_s": 0.37, "coupling_weighted_logarithmic_mean_phonon_energy_meV": 9.6, "coupling_weighted_root_mean_square_phonon_energy_meV": 12, "lambda_times_mean_square_phonon_energy_meV2": 110, "phonon_energy_below_which_half_of_lambda_lies_meV": 11, "highest_phonon_energy_meV": 24}, "structure": {"cell": {"a": 7.46, "c": 3.874}, "sites": [["Ho", "3f", 0.4052, 0, 0], ["Ir", "1a", 0, 0, 0], ["Ir", "2d", "1/3", "2/3", 0.5], ["Sn", "3g", 0.7388, 0, 0.5]], "relaxed_in": "r²SCAN", "starting_structure": "a calculated one from the Materials Project"}, "ground_state": {"method": "r²SCAN", "program": "our DFT code", "energy_above_hull_meV_per_atom": 0, "magnetic_order_without_4f_moments": "none"}, "notes_on_the_results": {"notes": ["The density of states is averaged over much less than 0.1 eV, and a mean over that range differs from it.", "The anisotropic transition temperature is from equations that let the gap vary over the Fermi surface, and follow the density of states away from the Fermi level. At a quarter of that temperature, the middle 90% of the states at the Fermi level have gaps of 0.27 to 0.66 meV, a spread of 71% of their mean. Those gaps fall into two groups, with about 10% of the states near 0.27 and the rest near 0.60 meV.", "The isotropic gap and coherence length may be far off in a crystal with two groups of gaps.", "With an eighth of the points on the mesh for the Fermi surface, λ comes out within 1%, and the transition within 0.1 K. The full mesh's density of states is within 3% of the converged one. The phonons' own mesh wasn't refined. At q = (0, 0, 0.5) and q = (0.5, 0, 0.5) in the reciprocal axes of the cell that is given, where a distortion would double the primitive cell, the phonons are merely interpolated, so an instability there could be missed.", "The Fermi level lies on a narrow peak, where the density of states is 26% above its mean over about 0.2 eV either way. The smeared phonons don't feel that peak, and scattering would wash it out, so λ may be too high. The 4f moments of Ho, which would break the pairs and could remove any transition, are left out. Spin–orbit coupling is left out, which may matter with Ir.", "The remaining notes are on the crystal's structure and ground state.", "Learned potentials relaxed some other structures of this formula and put them higher, and DFT didn't calculate them, so one may still be lower."]}, "run_times": {"this_property": ["Our DFT code, r²SCAN single point, 2 runs (9 atoms): 7 s (54 k-points) and 22 s (637 k-points) on 4 vCPUs (AMD EPYC).", "Our DFT code, r²SCAN relaxation (9 atoms, 250 k-points, 5 steps): 16 s on 4 vCPUs (AMD EPYC).", "Our DFT code, r²SCAN relaxation (9 atoms, 637 k-points, 5 steps): 18 s on 16 vCPUs (AMD EPYC).", "Our DFT code, r²SCAN DFPT electron–phonon coupling with its ground state, Boltzmann resistivity and Eliashberg equations (9 atoms, 324 k-points, 12-point q-mesh, 6,144-point fine k- and q-mesh): 29 min on 60 vCPUs (Intel Xeon).", "Together these used 29 vCPU-hours."]}}